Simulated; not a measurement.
{"formula": "CsKNaI3", "space_group": "P2_1/m", "property": "Bader charges", "method": {"name": "r²SCAN+rVV10, with Bader's analysis of the density", "program": "our DFT code", "known_error": "In our tests on over 100 crystals, our DFT code's and VASP's mean charges of an element differed by 0.01 e in the median, and by about 0.3 e at most, in perchlorates, where our DFT code's match a calculation with all the electrons."}, "notes": ["A Bader charge is not an oxidation state: in a salt it's usually smaller, and in an alloy it also counts how the atoms share the space.", "Our own script averages the atoms' charges, and gives any maximum of the density on a bond between two like atoms of a non-metal or metalloid to those atoms.", "The values leave out spin–orbit coupling.", "The remaining notes are on the crystal's structure and ground state.", "The gap of a halide in r²SCAN+rVV10 is typically 25 to 35% too narrow, by our tests.", "With spin–orbit coupling a gap in r²SCAN+rVV10 is usually too narrow, so it needn't be nearer the real one than the gap without."], "structure": {"cell": {"a": 9.357, "b": 5.411, "c": 11.116, "beta": 108.52}, "sites": [["Cs", "2e", 0.2254, 0.25, 0.2573], ["K", "2e", 0.6787, 0.25, 0.1211], ["Na", "2e", 0.1502, 0.25, 0.6292], ["I", "2e", 0.085, 0.25, 0.8809], ["I", "2e", 0.5126, 0.25, 0.7988], ["I", "2e", 0.7983, 0.25, 0.4771]], "relaxed_in": "r²SCAN+rVV10", "starting_structure": "a calculated one from the Alexandria database"}, "values": {"mean_charges_e": {"Cs": 0.83, "K": 0.82, "Na": 0.85, "I": -0.83}, "mean_basin_volumes_Å3": {"Cs": 42.2, "K": 23.2, "Na": 10.4, "I": 60.9}}, "ground_state": {"method": "r²SCAN+rVV10", "program": "our DFT code", "energy_above_hull_meV_per_atom": 60, "magnetic_order": "none"}, "notes_on_the_results": {"notes": ["The basins leave out 3% of the cell, where the density is under 0.001 electrons per bohr³."]}, "run_times": {"this_property": ["Our DFT code, r²SCAN+rVV10 single point with Bader charges (12 atoms, 72 k-points): 23 s on 16 vCPUs (Intel Xeon)."]}}